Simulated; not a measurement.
{"formula": "C24H28B2N16O2Sr", "space_group": "P-1", "property": "band gap", "method": {"name": "HSE06, without phonons or spin–orbit coupling, but for the values that name the coupling", "program": "dft"}, "notes": ["HSE06's band edges were sought on its k-mesh, at points where the ground state's bands lie at or near their edges, and where its own levels pointed to a narrower gap. So a place that symmetry doesn't fix is usually taken from those bands, and is only rough.", "Coordinates of k are in the reciprocal axes of the conventional cell."], "structure": {"cell": {"a": 9.209, "b": 9.672, "c": 10.364, "alpha": 94.91, "beta": 106.8, "gamma": 117.22}, "sites": [["Sr", "1a", 0, 0, 0], ["B", "2i", 0.2636, 0.6243, 0.3579], ["C", "2i", 0.0159, 0.187, 0.327], ["C", "2i", 0.0522, 0.4477, 0.803], ["C", "2i", 0.0621, 0.3401, 0.3863], ["C", "2i", 0.1195, 0.3673, 0.8787], ["C", "2i", 0.1598, 0.7908, 0.2148], ["C", "2i", 0.2123, 0.3463, 0.256], ["C", "2i", 0.3043, 0.2383, 0.6727], ["C", "2i", 0.3252, 0.8507, 0.5573], ["C", "2i", 0.3664, 0.6595, 0.6255], ["C", "2i", 0.3885, 0.8847, 0.6997], ["C", "2i", 0.4034, 0.2645, 0.5913], ["C", "2i", 0.4357, 0.6942, 0.1922], ["O", "2i", 0.3095, 0.1639, 0.0235], ["N", "2i", 0.0148, 0.7827, 0.1327], ["N", "2i", 0.1112, 0.1918, 0.2453], ["N", "2i", 0.1275, 0.6541, 0.2567], ["N", "2i", 0.1886, 0.4422, 0.3407], ["N", "2i", 0.3097, 0.7051, 0.5097], ["N", "2i", 0.4066, 0.2644, 0.8084], ["N", "2i", 0.4142, 0.7642, 0.7417], ["N", "2i", 0.4298, 0.6929, 0.3215], ["H", "2i", 0.0164, 0.3842, 0.4556], ["H", "2i", 0.0796, 0.9251, 0.6626], ["H", "2i", 0.1163, 0.5663, 0.787], ["H", "2i", 0.1676, 0.2039, 0.6424], ["H", "2i", 0.2549, 0.406, 0.9383], ["H", "2i", 0.3028, 0.392, 0.2027], ["H", "2i", 0.2908, 0.8934, 0.2461], ["H", "2i", 0.2881, 0.9151, 0.4873], ["H", "2i", 0.3222, 0.6638, 0.1016], ["H", "2i", 0.346, 0.2042, 0.9465], ["H", "2i", 0.3702, 0.5492, 0.6205], ["H", "2i", 0.3698, 0.2554, 0.4811], ["H", "2i", 0.4188, 0.1963, 0.1036], ["H", "2i", 0.4128, 0.9857, 0.7738]], "relaxed_in": "r²SCAN+rVV10", "starting_structure": "a measured one from the Crystallography Open Database"}, "values": {"band_gap_eV": 5.5, "gap_type": "indirect, but nearly direct", "valence_top_at": "zone-boundary point k = (0, 0.5, 0)", "conduction_bottom_at": "near k = (0.33, 0.29, 0.08)", "least_direct_gap_eV": 5.53, "least_direct_gap_at": "near k = (0.02, 0.45, 0.17)", "band_gap_with_spin_orbit_eV": 5.5}, "ground_state": {"method": "r²SCAN+rVV10", "program": "dft", "energy_above_hull_meV_per_atom": 175, "band_gap_eV": 4.63, "magnetic_order": "none"}, "notes_on_the_results": {"notes": ["At their nearest, the two edges' k-points lie 0.26 Å⁻¹ apart.", "Spin–orbit coupling doesn't change the gap in r²SCAN on this structure, and so is taken not to change HSE06's."], "on_the_method": {"known_error": "In our tests on crystals other than halides to which it gave 4 to 6 eV, HSE06 missed 14 measured band gaps by 0.4 eV on average, nearly always too narrow, and 28 edges of absorption by as much, either way."}}, "run_times": {"this_property": ["HSE06 single point with band energies (73 atoms, 8 k-points, bands at 7 k-points): 47 s on 32 vCPUs (AMD EPYC).", "r²SCAN single point, 2 runs (73 atoms): 11 s (12 k-points) and 33 s (60 k-points) on 16 vCPUs (AMD EPYC).", "r²SCAN single point with band energies, 3 runs (73 atoms, 12 k-points): from 27 s (bands at 15 k-points) to 33 s (bands at 70 k-points) on 16 vCPUs (AMD EPYC), summing to 89 s.", "r²SCAN+SOC single point with band energies (73 atoms, 12 k-points, with a search for the band edges over many further k-points): 58 s on 16 vCPUs (AMD EPYC).", "Together these used 76 vCPU-minutes.", "Of these, the runs added for a study of the band edges with spin–orbit coupling (methods run: r²SCAN, r²SCAN+SOC) used 51 vCPU-minutes.", "A calculation may also rest on runs that weren't added for it."]}}